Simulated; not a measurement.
{"formula": "YMgRh4", "space_group": "F-43m", "property": "relaxed structure and formation energy", "method": {"name": "r²SCAN", "program": "dft", "known_error": "On alloys and other crystals with few anions or none in our tests, it missed measured formation enthalpies by 0.05 eV per atom and volumes by 1.5% on average. Its competing phases and elements may have used any of our builds. Put on one zero, their energies agreed within 0.13 meV per atom in nine of ten, but about one magnetic run in fifty ended in another state."}, "notes": ["A learned potential took the relaxation's first steps, and DFT finished it. No distortion of lower symmetry was looked for, except any that an order of spins or orbitals brings, so the crystal may be unstable against one.", "The hull is built from a list of measured and predicted phases of these elements, in the same method. Most of those were relaxed by a learned potential and then loosely by DFT, which in a few left the potential's cell as it was.", "In our tests the cohesive energies of 22 transition metals missed by 0.4 eV per atom on average, and a compound carries its elements' errors in proportion.", "The states at the Fermi level are averaged over about 0.1 eV.", "The formation energy is relative to hcp Y (ferromagnetic in r²SCAN, unlike the real metal; the moments lower that metal by about 40 meV per Y atom), hcp Mg and fcc Rh.", "Our list of phases has no other structure of this formula, so none was compared."], "structure": {"cell": {"a": 7.38}, "sites": [["Y", "4a", 0, 0, 0], ["Mg", "4c", 0.25, 0.25, 0.25], ["Rh", "16e", 0.6245, 0.6245, 0.6245]], "relaxed_in": "r²SCAN", "before_relaxation": {"source": "a calculated one, made by putting other elements into a structure from the Materials Project or the Crystallography Open Database and relaxing it with the learned potential PET-OMat", "space_group": "F-43m", "cell": {"a": 7.433}, "sites": [["Y", "4a", 0, 0, 0], ["Mg", "4c", 0.25, 0.25, 0.25], ["Rh", "16e", 0.6245, 0.6245, 0.6245]]}}, "values": {"formation_energy_eV_per_atom": -0.555, "energy_above_hull_meV_per_atom": 1, "cohesive_energy_eV_per_atom": 5.15, "band_gap_eV": 0.0, "states_at_fermi_level_per_eV_per_atom": 0.64, "unenhanced_sommerfeld_coefficient_mJ_per_K2_per_mol_of_atoms": 1.52, "density_g_per_cm3": 8.67, "volume_Å3_per_atom": 16.75, "magnetic_order": "none", "dimensions_of_bonding": 3, "is_polar": false, "nearest_neighbours_Å": {"Rh–Rh": 2.6, "Mg–Rh": 3.06, "Y–Rh": 3.06}, "neighbours": {"Y": "12 Rh at 3.06 Å and 4 Mg at 3.20 Å", "Mg": "12 Rh at 3.06 Å and 4 Y at 3.20 Å", "Rh": "6 Rh (3 at 2.60 and 3 at 2.62 Å), 3 Mg at 3.06 Å and 3 Y at 3.06 Å [icosahedron]"}, "lowest_mixture_of_other_formulas": [{"formula": "Y3MgRh8", "space_group": "R3m", "share_of_atoms": 0.667, "formation_energy_eV_per_atom": -0.668, "structure_is_from": "Alexandria"}, {"formula": "MgRh3", "space_group": "Imm2", "share_of_atoms": 0.222, "formation_energy_eV_per_atom": -0.267, "structure_is_from": "the Materials Project"}, {"formula": "MgRh", "space_group": "Pm-3m", "share_of_atoms": 0.111, "formation_energy_eV_per_atom": -0.467, "structure_is_from": "the Materials Project"}], "energy_above_that_mixture_meV_per_atom": 1}, "notes_on_the_results": {"notes": ["The relaxed crystal is itself among the listed phases, one from Alexandria.", "No lower state came from starting with parallel or opposed spins."]}, "run_times": {"relaxation_and_ground_state": ["r²SCAN single point, 17 runs: from 6 s (6 atoms, 7×7×7 k-mesh, light settings) to 32 s (12 atoms, 256 k-points, spin-polarised, light settings) on 4 vCPUs (AMD EPYC), summing to 4.2 min.", "r²SCAN single point, 2 runs (12 atoms, 216 k-points, spin-polarised, light settings): 10 to 14 s each on 16 vCPUs (AMD EPYC).", "r²SCAN relaxation (6 atoms, 7×7×7 k-mesh, 6 steps): 12 s on 4 vCPUs (AMD EPYC).", "r²SCAN single point with band energies (6 atoms, 432 k-points, bands at 96 k-points): 12 s on 4 vCPUs (AMD EPYC).", "Together these used 25 vCPU-minutes."]}}